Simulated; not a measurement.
{"material": "amorphous Hf₂Y₂O₇ on Ga₂AsSb", "family": "amorphous insulators on silicon, germanium and other cubic channels", "design": {"channel": "Ga2AsSb", "host": "Y", "guest": "Hf", "share": 0.5, "nitrogen": 0}, "what": "one periodic stack of amorphous Hf₂Y₂O₇ and Ga₂AsSb(001), with two interfaces", "formula": "Ga48Hf24Y24As20O96Sb20", "method": "A stack is periodic, with two abrupt interfaces on Ga₂AsSb(001), and has no native oxide, interlayer, hydrogen or fixed charge. Both of the channel's faces end in Ga. The insulator has just enough extra anions to take the electrons of the faces' cut bonds. The channel is an unstrained, ordered cell of eight atoms, and not a random alloy. The insulator was melted and quenched between the faces by the learned potential PET-MAD, with every mass set to 25 u, under restraints that keep the channel whole, its back bonds free of anions, the anions apart and the film unpolarised. Then r²SCAN relaxed it for up to about eight steps at one k-point, with the channel's inner planes held, and lined up the two sides by the potentials at their atoms. The insulator's edges are medians over 6 cells of the glass alone, which PET-MAD quenched and r²SCAN relaxed. They are from PBE0 with 1/ε∞ of exact exchange, in one snapshot of PET-MAD's zero-point and 300 K vibrations. The channel's edges are HSE06's at r²SCAN's lattice, with the valence edge raised as spin–orbit coupling raises r²SCAN's. The code is our DFT code, but for the channel's lattice and spin–orbit shift and the glass's ε∞, which are VASP's.", "check_against_measurements": {"summary": "This method failed its check, against internal photoemission from one group on 12 channels and photoemission from seven groups on silicon. Between channels, a change in the insulator's conduction edge over the channel's valence edge was 0.68 eV off (root mean square), where 0.5 was allowed and predicting no change gives 0.70. A change of insulator was 0.69 eV off for electrons, against 0.64, and 0.87 for holes, against 0.92. Without silica, both were about twice as far off as predicting no change. Against internal photoemission, the conduction edges of insulators other than silica lay 0.5 eV too low on silicon, on average, and 0.5 eV too high on germanium. Barriers for holes were 0.7 eV too high on average, and Al₂O₃'s and HfO₂'s on silicon 0.9 to 2.3 eV too high. Nine of the alloy channels weren't compared, SiGe among them. The channel's gap, which the barrier for electrons subtracts, is unchecked, as are the density, the permittivity and the bonds.", "properties": {}}, "caveats": ["The potential feels no long-range field, and it sets where the ions near the interface end up, and so the interface's dipole. Melting eight pairs again in r²SCAN moved their mean barriers by up to 0.7 eV, and the standard errors leave that out.", "A stack has a gap if r²SCAN gives it over 0.3 eV at its one k-point. The others are averaged in, and the mean is unsound if they are the majority.", "By our own rule, a cell is partly crystallised if its cations' strongest Bragg peak is over half a perfect crystal's. Glassy ones have 0.15 to 0.4 of it, and some lie between.", "The hybrid's gaps of these glasses can miss those of real films by about 2 eV either way. Silica's is 9.9 eV against a measured 8.9 (Afanas'ev and Stesmans, 2000)."], "this_stack": {"electron_barrier_ev": 2.535, "hole_barrier_ev": 3.245, "r2scan_gap_at_one_k_point_ev": 1.252}, "mean_of_all_stacks": {"electron_barrier_ev": 2.508, "hole_barrier_ev": 3.271, "percent_with_a_gap": 100.0}, "partly_crystallised": false, "strongest_bragg_peak_of_the_cations": 0.263, "mean_atom_of_the_channel_faces": {"bonds_to_insulator_anions": 2.0, "bonds_to_insulator_cations": 0.062, "bonds_along_the_face": 0.0, "share_with_under_four_bonds": 0.0}, "largest_force_left_ev_angstrom": 0.035, "quench_ps": 13.8, "structure_from_learned_potential": {"lattice_angstrom": [[11.814, 0.0, 0.0], [0.0, 11.814, 0.0], [0.0, 0.0, 31.214]], "sites_fractional": [["Ga", 0.0007, 0.977, 0.4709], ["Ga", 0.2709, 0.2793, 0.4704], ["Ga", 0.976, 0.4511, 0.4768], ["Ga", 0.2845, 0.8011, 0.4733], ["Ga", 0.5085, 0.9817, 0.4783], ["Ga", 0.7551, 0.2568, 0.4703], ["Ga", 0.4972, 0.468, 0.4651], ["Ga", 0.7882, 0.7781, 0.4927], ["As", 0.1247, 0.3743, 0.4268], ["Sb", 0.3838, 0.1219, 0.4295], ["As", 0.1355, 0.8772, 0.4235], ["Sb", 0.3792, 0.6315, 0.4292], ["As", 0.6269, 0.361, 0.4211], ["Sb", 0.8804, 0.1192, 0.4262], ["As", 0.6412, 0.8704, 0.4332], ["Sb", 0.877, 0.6249, 0.4365], ["Ga", 0.0119, 0.2484, 0.3786], ["Ga", 0.2455, 0.0064, 0.3785], ["Ga", 0.01, 0.7456, 0.3814], ["Ga", 0.2424, 0.5077, 0.3803], ["Ga", 0.5064, 0.2424, 0.377], ["Ga", 0.74, 0.9977, 0.3802], ["Ga", 0.5155, 0.7509, 0.3812], ["Ga", 0.7449, 0.504, 0.3812], ["As", 0.125, 0.125, 0.3312], ["Sb", 0.375, 0.375, 0.3312], ["As", 0.125, 0.625, 0.3312], ["Sb", 0.375, 0.875, 0.3312], ["As", 0.625, 0.125, 0.3312], ["Sb", 0.875, 0.375, 0.3312], ["As", 0.625, 0.625, 0.3312], ["Sb", 0.875, 0.875, 0.3312], ["Ga", 0.0087, 0.0, 0.2838], ["Ga", 0.2413, 0.25, 0.2838], ["Ga", 0.0087, 0.5, 0.2838], ["Ga", 0.2413, 0.75, 0.2838], ["Ga", 0.5087, 0.0, 0.2838], ["Ga", 0.7413, 0.25, 0.2838], ["Ga", 0.5087, 0.5, 0.2838], ["Ga", 0.7413, 0.75, 0.2838], ["As", 0.125, 0.375, 0.2365], ["Sb", 0.375, 0.125, 0.2365], ["As", 0.125, 0.875, 0.2365], ["Sb", 0.375, 0.625, 0.2365], ["As", 0.625, 0.375, 0.2365], ["Sb", 0.875, 0.125, 0.2365], ["As", 0.625, 0.875, 0.2365], ["Sb", 0.875, 0.625, 0.2365], ["Ga", 0.0087, 0.25, 0.1892], ["Ga", 0.2413, 0.0, 0.1892], ["Ga", 0.0087, 0.75, 0.1892], ["Ga", 0.2413, 0.5, 0.1892], ["Ga", 0.5087, 0.25, 0.1892], ["Ga", 0.7413, 0.0, 0.1892], ["Ga", 0.5087, 0.75, 0.1892], ["Ga", 0.7413, 0.5, 0.1892], ["As", 0.125, 0.125, 0.1419], ["Sb", 0.375, 0.375, 0.1419], ["As", 0.125, 0.625, 0.1419], ["Sb", 0.375, 0.875, 0.1419], ["As", 0.625, 0.125, 0.1419], ["Sb", 0.875, 0.375, 0.1419], ["As", 0.625, 0.625, 0.1419], ["Sb", 0.875, 0.875, 0.1419], ["Ga", 0.0041, 0.006, 0.0937], ["Ga", 0.2364, 0.2565, 0.0923], ["Ga", 0.0064, 0.505, 0.0926], ["Ga", 0.2382, 0.7501, 0.0962], ["Ga", 0.5069, 0.0053, 0.092], ["Ga", 0.7456, 0.2458, 0.096], ["Ga", 0.51, 0.5031, 0.0944], ["Ga", 0.7345, 0.7576, 0.091], ["As", 0.1242, 0.3874, 0.042], ["Sb", 0.3752, 0.138, 0.0449], ["As", 0.1135, 0.8676, 0.05], ["Sb", 0.3796, 0.6384, 0.0484], ["As", 0.6338, 0.3729, 0.0507], ["Sb", 0.883, 0.1424, 0.043], ["As", 0.6223, 0.8909, 0.0395], ["Sb", 0.8706, 0.6301, 0.0446], ["Ga", 0.9789, 0.3057, 0.9903], ["Ga", 0.2408, 0.9869, 0.0108], ["Ga", 0.0221, 0.7326, 0.9956], ["Ga", 0.2376, 0.5293, 0.9993], ["Ga", 0.5356, 0.2492, 0.0003], ["Ga", 0.7366, 0.0378, 0.9939], ["Ga", 0.4619, 0.7991, 0.9965], ["Ga", 0.7597, 0.4731, 0.0003], ["O", 0.4682, 0.7118, 0.5507], ["Y", 0.3445, 0.3462, 0.76], ["Y", 0.2679, 0.2322, 0.66], ["Hf", 0.8176, 0.1826, 0.7293], ["O", 0.2264, 0.2018, 0.7838], ["O", 0.3864, 0.5067, 0.7953], ["O", 0.6669, 0.5414, 0.9605], ["O", 0.5523, 0.1074, 0.628], ["Hf", 0.013, 0.7541, 0.885], ["Hf", 0.4534, 0.4759, 0.6459], ["O", 0.1143, 0.5213, 0.6487], ["O", 0.7756, 0.7492, 0.778], ["O", 0.7899, 0.8459, 0.668], ["O", 0.7278, 0.7328, 0.5474], ["O", 0.9434, 0.767, 0.9457], ["Hf", 0.1348, 0.7912, 0.736], ["O", 0.5253, 0.5871, 0.6873], ["O", 0.6713, 0.1274, 0.7009], ["O", 0.5896, 0.8084, 0.6245], ["O", 0.9059, 0.0548, 0.8646], ["O", 0.9242, 0.5599, 0.7797], ["O", 0.3317, 0.4207, 0.6922], ["O", 0.7629, 0.1925, 0.5263], ["O", 0.9297, 0.7997, 0.6016], ["Y", 0.4628, 0.8849, 0.5697], ["O", 0.1486, 0.2998, 0.6088], ["Hf", 0.5961, 0.3259, 0.8153], ["O", 0.1915, 0.487, 0.7575], ["O", 0.4663, 0.7216, 0.9437], ["Hf", 0.2754, 0.9853, 0.9183], ["O", 0.8477, 0.7926, 0.8619], ["O", 0.8824, 0.4165, 0.9705], ["Hf", 0.5296, 0.8158, 0.8925], ["O", 0.9576, 0.2459, 0.7664], ["Y", 0.8032, 0.6007, 0.828], ["O", 0.1103, 0.8351, 0.6664], ["Hf", 0.2384, 0.5691, 0.822], ["O", 0.6759, 0.8225, 0.9287], ["O", 0.1002, 0.6502, 0.5841], ["O", 0.836, 0.0249, 0.9479], ["O", 0.5413, 0.8881, 0.728], ["O", 0.758, 0.5264, 0.7075], ["O", 0.0623, 0.6475, 0.7074], ["O", 0.3393, 0.6103, 0.6419], ["O", 0.4257, 0.3059, 0.6309], ["O", 0.3704, 0.1196, 0.8985], ["Hf", 0.6168, 0.8236, 0.7807], ["Y", 0.0867, 0.1179, 0.7412], ["O", 0.1894, 0.9416, 0.7584], ["O", 0.6073, 0.3923, 0.669], ["O", 0.4135, 0.1843, 0.7089], ["Y", 0.7574, 0.9519, 0.8881], ["O", 0.8862, 0.0472, 0.77], ["O", 0.5712, 0.9821, 0.8908], ["O", 0.3678, 0.0025, 0.8043], ["O", 0.1435, 0.4348, 0.8394], ["Hf", 0.8863, 0.8932, 0.7995], ["O", 0.3806, 0.9231, 0.668], ["Hf", 0.1304, 0.1353, 0.5637], ["O", 0.8365, 0.3169, 0.6872], ["O", 0.3897, 0.8953, 0.5012], ["O", 0.3438, 0.9006, 0.9757], ["O", 0.9094, 0.5916, 0.8869], ["Y", 0.9142, 0.9747, 0.6356], ["Y", 0.0657, 0.8395, 0.5495], ["O", 0.9205, 0.8631, 0.5035], ["Y", 0.0043, 0.0814, 0.923], ["Y", 0.2965, 0.6542, 0.5698], ["Hf", 0.2217, 0.5538, 0.6978], ["Hf", 0.5482, 0.2276, 0.6732], ["Hf", 0.105, 0.4591, 0.5865], ["O", 0.2643, 0.0998, 0.6036], ["O", 0.1382, 0.6365, 0.8758], ["O", 0.5659, 0.6548, 0.7666], ["Hf", 0.7732, 0.4444, 0.6465], ["O", 0.846, 0.3693, 0.4935], ["O", 0.3562, 0.8583, 0.8863], ["O", 0.0792, 0.9842, 0.6002], ["O", 0.9699, 0.1927, 0.5809], ["O", 0.9194, 0.3685, 0.844], ["O", 0.2141, 0.0645, 0.689], ["Hf", 0.5946, 0.6037, 0.5555], ["O", 0.9252, 0.4158, 0.6122], ["O", 0.3844, 0.3798, 0.4892], ["O", 0.6021, 0.5231, 0.5032], ["O", 0.7554, 0.0241, 0.6094], ["O", 0.229, 0.2322, 0.5255], ["O", 0.0104, 0.4262, 0.5348], ["Hf", 0.6102, 0.5065, 0.7342], ["Hf", 0.515, 0.5912, 0.8278], ["Hf", 0.3168, 0.1367, 0.8332], ["O", 0.1877, 0.0455, 0.8649], ["O", 0.5075, 0.3194, 0.9491], ["O", 0.2906, 0.8405, 0.5942], ["Y", 0.2226, 0.8786, 0.8286], ["O", 0.0895, 0.0193, 0.518], ["O", 0.9698, 0.8258, 0.7478], ["Y", 0.0274, 0.4089, 0.7832], ["O", 0.1238, 0.2742, 0.7018], ["O", 0.1479, 0.8496, 0.9081], ["O", 0.6334, 0.6456, 0.875], ["O", 0.6736, 0.2263, 0.8604], ["Y", 0.3833, 0.3279, 0.5576], ["O", 0.3694, 0.619, 0.8651], ["O", 0.0347, 0.8577, 0.8319], ["O", 0.514, 0.7812, 0.8286], ["O", 0.0218, 0.2632, 0.9344], ["O", 0.2014, 0.7461, 0.5178], ["O", 0.62, 0.1311, 0.974], ["O", 0.944, 0.1076, 0.686], ["O", 0.5757, 0.0041, 0.5339], ["O", 0.7143, 0.9342, 0.8138], ["Y", 0.5022, 0.4962, 0.928], ["Y", 0.3643, 0.0106, 0.7313], ["Y", 0.993, 0.2707, 0.6535], ["O", 0.5286, 0.2322, 0.5477], ["Y", 0.0164, 0.4369, 0.8935], ["O", 0.5326, 0.3602, 0.7508], ["Hf", 0.644, 0.1354, 0.5688], ["O", 0.4814, 0.4949, 0.5833], ["O", 0.8763, 0.631, 0.651], ["O", 0.6634, 0.4891, 0.8004], ["Hf", 0.0345, 0.6869, 0.641], ["Y", 0.6408, 0.9637, 0.663], ["O", 0.6965, 0.5777, 0.61], ["O", 0.7269, 0.2505, 0.7778], ["O", 0.1625, 0.0442, 0.9625], ["O", 0.2552, 0.4763, 0.5635], ["Hf", 0.227, 0.9521, 0.6374], ["Hf", 0.7655, 0.7406, 0.616], ["Y", 0.77, 0.6732, 0.929], ["Y", 0.549, 0.1651, 0.9073], ["Y", 0.4412, 0.749, 0.6793], ["Hf", 0.8673, 0.3142, 0.5576], ["O", 0.1945, 0.7167, 0.7926], ["O", 0.3215, 0.5192, 0.9498], ["O", 0.5328, 0.4371, 0.8623], ["O", 0.144, 0.6464, 0.9767], ["Y", 0.8765, 0.6667, 0.7255], ["O", 0.4414, 0.2482, 0.8194], ["O", 0.2828, 0.7094, 0.7141], ["Y", 0.2743, 0.6954, 0.9222], ["Y", 0.8492, 0.2022, 0.8282], ["O", 0.737, 0.3151, 0.5992]]}, "structure_after_r2scan": {"lattice_angstrom": [[11.814, 0.0, 0.0], [0.0, 11.814, 0.0], [0.0, 0.0, 31.214]], "sites_fractional": [["Ga", 0.9924, 0.9737, 0.4694], ["Ga", 0.2631, 0.2757, 0.4698], ["Ga", 0.9686, 0.4476, 0.4761], ["Ga", 0.277, 0.8022, 0.474], ["Ga", 0.504, 0.9828, 0.4777], ["Ga", 0.7466, 0.2548, 0.4693], ["Ga", 0.4906, 0.4613, 0.4646], ["Ga", 0.7754, 0.7757, 0.491], ["As", 0.1193, 0.3734, 0.4263], ["Sb", 0.38, 0.1212, 0.4293], ["As", 0.1306, 0.8756, 0.4229], ["Sb", 0.3752, 0.6306, 0.4308], ["As", 0.6218, 0.3593, 0.4196], ["Sb", 0.8753, 0.1188, 0.4258], ["As", 0.6364, 0.8698, 0.4328], ["Sb", 0.8721, 0.6226, 0.4365], ["Ga", 0.0095, 0.2462, 0.3783], ["Ga", 0.2434, 0.0043, 0.3783], ["Ga", 0.0067, 0.7425, 0.3813], ["Ga", 0.2411, 0.5072, 0.3807], ["Ga", 0.5028, 0.2391, 0.3762], ["Ga", 0.7378, 0.9958, 0.3796], ["Ga", 0.5121, 0.7483, 0.3815], ["Ga", 0.7427, 0.5028, 0.3809], ["As", 0.125, 0.125, 0.3312], ["Sb", 0.375, 0.375, 0.3312], ["As", 0.125, 0.625, 0.3312], ["Sb", 0.375, 0.875, 0.3312], ["As", 0.625, 0.125, 0.3312], ["Sb", 0.875, 0.375, 0.3312], ["As", 0.625, 0.625, 0.3312], ["Sb", 0.875, 0.875, 0.3312], ["Ga", 0.0087, 0.0, 0.2838], ["Ga", 0.2413, 0.25, 0.2838], ["Ga", 0.0087, 0.5, 0.2838], ["Ga", 0.2413, 0.75, 0.2838], ["Ga", 0.5087, 0.0, 0.2838], ["Ga", 0.7413, 0.25, 0.2838], ["Ga", 0.5087, 0.5, 0.2838], ["Ga", 0.7413, 0.75, 0.2838], ["As", 0.125, 0.375, 0.2365], ["Sb", 0.375, 0.125, 0.2365], ["As", 0.125, 0.875, 0.2365], ["Sb", 0.375, 0.625, 0.2365], ["As", 0.625, 0.375, 0.2365], ["Sb", 0.875, 0.125, 0.2365], ["As", 0.625, 0.875, 0.2365], ["Sb", 0.875, 0.625, 0.2365], ["Ga", 0.0087, 0.25, 0.1892], ["Ga", 0.2413, 0.0, 0.1892], ["Ga", 0.0087, 0.75, 0.1892], ["Ga", 0.2413, 0.5, 0.1892], ["Ga", 0.5087, 0.25, 0.1892], ["Ga", 0.7413, 0.0, 0.1892], ["Ga", 0.5087, 0.75, 0.1892], ["Ga", 0.7413, 0.5, 0.1892], ["As", 0.125, 0.125, 0.1419], ["Sb", 0.375, 0.375, 0.1419], ["As", 0.125, 0.625, 0.1419], ["Sb", 0.375, 0.875, 0.1419], ["As", 0.625, 0.125, 0.1419], ["Sb", 0.875, 0.375, 0.1419], ["As", 0.625, 0.625, 0.1419], ["Sb", 0.875, 0.875, 0.1419], ["Ga", 0.0049, 0.0042, 0.0937], ["Ga", 0.2361, 0.2562, 0.092], ["Ga", 0.0067, 0.5027, 0.0925], ["Ga", 0.2381, 0.7493, 0.0962], ["Ga", 0.5069, 0.0049, 0.0922], ["Ga", 0.7461, 0.245, 0.0958], ["Ga", 0.5105, 0.5027, 0.0941], ["Ga", 0.7333, 0.7564, 0.0907], ["As", 0.119, 0.3818, 0.0407], ["Sb", 0.3741, 0.1352, 0.045], ["As", 0.1105, 0.8635, 0.0497], ["Sb", 0.3757, 0.6341, 0.0478], ["As", 0.6329, 0.3702, 0.0499], ["Sb", 0.8799, 0.1365, 0.0427], ["As", 0.6186, 0.8878, 0.0387], ["Sb", 0.8672, 0.624, 0.0447], ["Ga", 0.9728, 0.2909, 0.9892], ["Ga", 0.2374, 0.9857, 0.0117], ["Ga", 0.0158, 0.7278, 0.9956], ["Ga", 0.2317, 0.5246, 0.9991], ["Ga", 0.5338, 0.2446, 0.0003], ["Ga", 0.7339, 0.0332, 0.9928], ["Ga", 0.4545, 0.7957, 0.9964], ["Ga", 0.7594, 0.467, 0.9985], ["O", 0.459, 0.7025, 0.5467], ["Y", 0.3333, 0.3402, 0.7601], ["Y", 0.2563, 0.2256, 0.6599], ["Hf", 0.8066, 0.1813, 0.7282], ["O", 0.2149, 0.1951, 0.7833], ["O", 0.3756, 0.5024, 0.7945], ["O", 0.6635, 0.5323, 0.959], ["O", 0.5416, 0.1047, 0.6283], ["Hf", 0.0011, 0.7543, 0.8856], ["Hf", 0.4376, 0.4696, 0.6459], ["O", 0.0966, 0.5126, 0.649], ["O", 0.7649, 0.7488, 0.7786], ["O", 0.7763, 0.8423, 0.6672], ["O", 0.7147, 0.7293, 0.5456], ["O", 0.9314, 0.758, 0.9467], ["Hf", 0.1226, 0.7879, 0.7354], ["O", 0.5026, 0.5866, 0.6871], ["O", 0.6608, 0.1267, 0.7001], ["O", 0.5773, 0.8057, 0.6226], ["O", 0.8952, 0.0365, 0.8605], ["O", 0.9077, 0.5531, 0.7794], ["O", 0.3168, 0.414, 0.6923], ["O", 0.7521, 0.1905, 0.5251], ["O", 0.916, 0.7948, 0.6006], ["Y", 0.4637, 0.8754, 0.5664], ["O", 0.1392, 0.2943, 0.6078], ["Hf", 0.5845, 0.32, 0.8138], ["O", 0.1765, 0.48, 0.759], ["O", 0.4565, 0.7164, 0.9437], ["Hf", 0.2643, 0.9839, 0.9195], ["O", 0.8353, 0.7868, 0.8629], ["O", 0.8812, 0.4072, 0.9677], ["Hf", 0.514, 0.8137, 0.8928], ["O", 0.9462, 0.2425, 0.766], ["Y", 0.7895, 0.601, 0.8286], ["O", 0.0981, 0.8301, 0.6653], ["Hf", 0.2277, 0.5677, 0.8221], ["O", 0.6624, 0.8162, 0.9277], ["O", 0.089, 0.6445, 0.5837], ["O", 0.8301, 0.0164, 0.9459], ["O", 0.5375, 0.8984, 0.7306], ["O", 0.7396, 0.5271, 0.7057], ["O", 0.047, 0.6427, 0.7073], ["O", 0.3178, 0.5949, 0.6387], ["O", 0.4118, 0.3008, 0.6303], ["O", 0.36, 0.1166, 0.8984], ["Hf", 0.605, 0.8222, 0.7814], ["Y", 0.0745, 0.115, 0.7407], ["O", 0.1769, 0.9372, 0.7584], ["O", 0.5938, 0.3892, 0.6672], ["O", 0.4005, 0.1801, 0.7088], ["Y", 0.7427, 0.9469, 0.8882], ["O", 0.8717, 0.0439, 0.7685], ["O", 0.5555, 0.9783, 0.8919], ["O", 0.3533, 0.9963, 0.8069], ["O", 0.124, 0.4448, 0.8438], ["Hf", 0.8746, 0.8928, 0.8003], ["O", 0.3674, 0.9223, 0.6737], ["Hf", 0.1211, 0.129, 0.5631], ["O", 0.8263, 0.3171, 0.6868], ["O", 0.3853, 0.8952, 0.4998], ["O", 0.3375, 0.8979, 0.9753], ["O", 0.9035, 0.5856, 0.8859], ["Y", 0.9021, 0.9694, 0.6361], ["Y", 0.046, 0.8353, 0.5486], ["O", 0.908, 0.8606, 0.5009], ["Y", 0.0018, 0.0606, 0.9198], ["Y", 0.2868, 0.6477, 0.5683], ["Hf", 0.2037, 0.5447, 0.6986], ["Hf", 0.5358, 0.2239, 0.6736], ["Hf", 0.0946, 0.4549, 0.5859], ["O", 0.2545, 0.0905, 0.6031], ["O", 0.1413, 0.6632, 0.8712], ["O", 0.5573, 0.6534, 0.7673], ["Hf", 0.7593, 0.4396, 0.6458], ["O", 0.839, 0.3658, 0.4919], ["O", 0.3379, 0.8517, 0.8875], ["O", 0.071, 0.9751, 0.5993], ["O", 0.9606, 0.189, 0.5791], ["O", 0.906, 0.3517, 0.8451], ["O", 0.1986, 0.0591, 0.6881], ["Hf", 0.5846, 0.5948, 0.5543], ["O", 0.911, 0.4122, 0.6104], ["O", 0.3767, 0.375, 0.4885], ["O", 0.5973, 0.5091, 0.5035], ["O", 0.7446, 0.0201, 0.6096], ["O", 0.2199, 0.2243, 0.5243], ["O", 0.0009, 0.4214, 0.5342], ["Hf", 0.5936, 0.5069, 0.7336], ["Hf", 0.5047, 0.5853, 0.8279], ["Hf", 0.3036, 0.1326, 0.8342], ["O", 0.1737, 0.0455, 0.8659], ["O", 0.5007, 0.3152, 0.9494], ["O", 0.3082, 0.8234, 0.6039], ["Y", 0.208, 0.8706, 0.8299], ["O", 0.0776, 0.0148, 0.5172], ["O", 0.9579, 0.823, 0.7476], ["Y", 0.0123, 0.405, 0.7869], ["O", 0.112, 0.2697, 0.7005], ["O", 0.1215, 0.8651, 0.9109], ["O", 0.627, 0.6353, 0.8737], ["O", 0.661, 0.2168, 0.8584], ["Y", 0.3724, 0.3231, 0.5573], ["O", 0.3614, 0.612, 0.8656], ["O", 0.0228, 0.8508, 0.831], ["O", 0.5028, 0.7778, 0.8296], ["O", 0.0111, 0.2446, 0.9334], ["O", 0.1957, 0.7562, 0.5206], ["O", 0.6188, 0.1288, 0.9727], ["O", 0.9322, 0.1063, 0.6846], ["O", 0.572, 0.0021, 0.5328], ["O", 0.7025, 0.9321, 0.8151], ["Y", 0.4946, 0.4904, 0.9276], ["Y", 0.3529, 0.0088, 0.7345], ["Y", 0.9816, 0.2688, 0.6525], ["O", 0.5173, 0.2271, 0.5475], ["Y", 0.9911, 0.4184, 0.8973], ["O", 0.5211, 0.3559, 0.7488], ["Hf", 0.6361, 0.135, 0.5697], ["O", 0.4684, 0.491, 0.583], ["O", 0.8635, 0.6285, 0.6504], ["O", 0.6502, 0.4837, 0.7992], ["Hf", 0.022, 0.6807, 0.641], ["Y", 0.6255, 0.9591, 0.6649], ["O", 0.6858, 0.573, 0.6085], ["O", 0.7152, 0.2466, 0.7766], ["O", 0.1586, 0.047, 0.9644], ["O", 0.2415, 0.4713, 0.5602], ["Hf", 0.2189, 0.9476, 0.6386], ["Hf", 0.753, 0.7369, 0.6151], ["Y", 0.7611, 0.669, 0.9288], ["Y", 0.5381, 0.1634, 0.9072], ["Y", 0.4106, 0.7436, 0.6681], ["Hf", 0.8575, 0.3099, 0.5564], ["O", 0.1891, 0.713, 0.7895], ["O", 0.3135, 0.5148, 0.9489], ["O", 0.5223, 0.4289, 0.8617], ["O", 0.1365, 0.6414, 0.9756], ["Y", 0.8628, 0.6633, 0.726], ["O", 0.4289, 0.2429, 0.8174], ["O", 0.2651, 0.7006, 0.7099], ["Y", 0.2667, 0.6898, 0.9233], ["Y", 0.8344, 0.1888, 0.8268], ["O", 0.7258, 0.3053, 0.5987]]}, "definitions": "The barrier for holes is the channel's valence edge less the insulator's, and that for electrons is the insulator's conduction edge less the channel's. By our own rule, the glass's valence edge passes over one filled level for every 20 anions, which in oxides usually puts it 0.2 to 0.7 eV under the highest, and with nitrogen can put it further. Its conduction edge passes over up to as many empty levels that are spread over fewer than ten atoms.", "run_times": ["r²SCAN and HSE06 on the channel's crystal in our DFT code (8 atoms): 91 s on 16 vCPUs (AMD EPYC).", "melt, quench and vibrations of the glass with PET-MAD, 6 runs (99 atoms): 831 to 927 s each on 4 vCPUs (Intel Xeon).", "r²SCAN relaxation of the glass in our DFT code, 6 runs (99 atoms): 112 to 301 s each on 16 vCPUs (AMD EPYC, Intel Xeon).", "levels of the glass in our DFT code, once with HSE06 and twice with dielectric-dependent PBE0, 6 runs (99 atoms): 342 to 863 s each on 16 vCPUs (AMD EPYC, Intel Xeon).", "melt and quench of the insulator on the channel with PET-MAD, 10 runs (232 atoms): 831 to 1,155 s each on 16 vCPUs (Intel Xeon).", "r²SCAN relaxation of the stack in our DFT code, 10 runs (232 atoms): 315 to 903 s each on 16 vCPUs (AMD EPYC, Intel Xeon)."]}